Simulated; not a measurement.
{"formula": "BaRhSbO6", "space_group": "P312", "property": "relaxed structure and formation energy", "method": {"name": "r²SCAN", "program": "dft", "known_error": "On oxides and halides in our tests, it missed measured formation enthalpies by 0.07 eV per atom and volumes by 1% on average. Its competing phases and elements may have used any of our builds. Put on one zero, their energies agreed within 0.13 meV per atom in nine of ten, but about one magnetic run in fifty ended in another state."}, "notes": ["A learned potential took the relaxation's first steps, and DFT finished it. No distortion of lower symmetry was looked for, except any that an order of spins or orbitals brings, so the crystal may be unstable against one.", "The values with spin–orbit coupling rest on a further run, with no atom moved and the spins started along c. All the others leave it out.", "The hull is built from a list of measured and predicted phases of these elements, in the same method. Most of those were relaxed by a learned potential and then loosely by DFT, which in a few left the potential's cell as it was.", "In our tests the cohesive energies of 22 transition metals missed by 0.4 eV per atom on average, and a compound carries its elements' errors in proportion.", "The formation energy is relative to bcc Ba, fcc Rh, rhombohedral Sb and O₂ molecules.", "Our list of phases has no other structure of this formula, so none was compared.", "Its gap is called direct or indirect in the zone of the magnetic cell, which is twice as large as the crystal's primitive cell and folds its bands.", "The magnetic orders were compared without spin–orbit coupling, which is strong on Rh, and can change which is lowest.", "r²SCAN can choose the wrong magnetic order, or give one to a crystal that really has none."], "caution": "Some of these results are doubtful; see the notes after them.", "values": {"formation_energy_eV_per_atom": -1.666, "energy_above_hull_meV_per_atom": 50, "cohesive_energy_eV_per_atom": 4.67, "band_gap_eV": 0.41, "gap_is_direct": false, "least_direct_gap_eV": 0.44, "density_g_per_cm3": 5.48, "volume_Å3_per_atom": 15.42, "magnetic_order": "antiferromagnetic", "kind_of_order_is_decided_in_this_method": true, "net_moment_μB_per_formula_unit": 0.0, "formation_energy_with_spin_orbit_eV_per_atom": -1.663, "band_gap_with_spin_orbit_eV": 0.35, "dimensions_of_bonding": 3, "is_polar": false, "nearest_neighbours_Å": {"Rh–O": 1.96, "Sb–O": 1.99, "Ba–O": 2.7}, "neighbours": {"Ba": "6 O at 2.70 Å [BaO₆ octahedron, angles 82 to 99°]", "Rh": "6 O at 1.96 Å [RhO₆ octahedron, angles 80 to 100°]", "Sb": "6 O at 1.99 Å [SbO₆ octahedron, angles 79 to 100°]", "O": "1 Rh at 1.96 Å, 1 Sb at 1.99 Å (Rh–O–Sb 101°) and 1 Ba at 2.70 Å"}, "shortest_distances_of_other_pairs_Å": {"Rh–Sb": 3.04}, "lowest_mixture_of_other_formulas": [{"formula": "BaSb2O6", "space_group": "P-31m", "share_of_atoms": 0.5, "formation_energy_eV_per_atom": -2.075, "structure_is_from": "the Materials Project"}, {"formula": "BaRhO3", "space_group": "Pnma", "share_of_atoms": 0.278, "formation_energy_eV_per_atom": -1.864, "structure_is_from": "our own calculations"}, {"formula": "RhO2", "space_group": "P4_2/mnm", "share_of_atoms": 0.167, "formation_energy_eV_per_atom": -0.956, "structure_is_from": "the Materials Project"}, {"formula": "O2", "space_group": "C2/m", "share_of_atoms": 0.056, "formation_energy_eV_per_atom": -0.028, "structure_is_from": "the Materials Project"}], "energy_above_that_mixture_meV_per_atom": 50}, "structure": {"cell": {"a": 5.269, "c": 5.772}, "sites": [["Ba", "1a", 0, 0, 0], ["Rh", "1d", "1/3", "2/3", 0.5], ["Sb", "1f", "2/3", "1/3", 0.5], ["O", "6l", 0.0051, 0.3908, 0.3065]], "relaxed_in": "r²SCAN", "before_relaxation": {"source": "a calculated one from the Alexandria database", "space_group": "P312", "cell": {"a": 5.346, "c": 5.84}, "sites": [["Ba", "1a", 0, 0, 0], ["Rh", "1d", "1/3", "2/3", 0.5], ["Sb", "1f", "2/3", "1/3", 0.5], ["O", "6l", 0.0046, 0.388, 0.3064]]}}, "notes_on_the_results": {"notes": ["Through its 6 O, Ba shares corners with 6 Rh and 6 Sb. Through its 6 O, Rh shares edges with 3 Sb, and corners with 6 Ba. Through its 6 O, Sb shares edges with 3 Rh, and corners with 6 Ba.", "Spin–orbit coupling changes the gap by at most a third, and on average narrows the direct gaps by under a third of the least one, so the bands are taken not to be inverted by it.", "Without a U, the gap in r²SCAN of a compound with moments on an open d shell can be several times too narrow."]}, "run_times": {"relaxation_and_ground_state": ["The learned potential PET-MAD, first guess at the structure, which DFT may not use (9 atoms): 14 s on 4 vCPUs (AMD EPYC).", "r²SCAN single point, 9 runs: from 8 s (9 atoms, 150 k-points, light settings) to 29 s (9 atoms, 384 k-points, spin-polarised) on 4 vCPUs (AMD EPYC), summing to 2.7 min.", "r²SCAN single point, 3 runs (18 atoms, spin-polarised): from 13 s (96 k-points, light settings) to 21 s (196 k-points) on 16 vCPUs (AMD EPYC), summing to 49 s.", "r²SCAN relaxation (9 atoms, 150 k-points, spin-polarised, 7 steps): 13 s on 16 vCPUs (AMD EPYC).", "r²SCAN single point with band energies, 3 runs (18 atoms, 196 k-points, spin-polarised): from 18 s (bands at 16 k-points) to 29 s (bands at 70 k-points) on 16 vCPUs (AMD EPYC), summing to 67 s.", "r²SCAN single point with band energies (18 atoms, 48 k-points, bands at 11 k-points, spin-polarised): 28 s on 4 vCPUs (AMD EPYC).", "r²SCAN+SOC single point with band energies, 2 runs (18 atoms, 48 k-points): 77 s (bands at 11 k-points) and 3.4 min (with a search for the band edges over many further k-points) on 16 vCPUs (AMD EPYC).", "Together these used 2.0 vCPU-hours."]}}